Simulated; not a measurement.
{"formula": "Ca5Ag2Sb", "space_group": "I4/mcm", "property": "electric field gradients and quadrupole couplings", "method": {"name": "r²SCAN", "program": "dft", "known_error": "In our tests on 74 crystals, none a known magnet or with a U, 83 quadrupole couplings lay typically 10% from the measured ones, but small ones can be far off, and in four salts with nearly degenerate d orbitals Fe's Mössbauer splittings were mostly 1.6 to 3 times too large."}, "notes": ["The gradients are for atoms at rest. Vzz is the tensor's principal value of largest size. A coupling is the size of eQVzz/h, for the isotope's tabulated quadrupole moment Q (Stone, IAEA, INDC(NDS)-0833, 2021). A site's number counts its element's sites in the structure's order.", "Spin–orbit coupling is left out, which can move the gradients at and beside Sb. In our tests it moved some heavy elements' by next to nothing, and Bi's in Bi₂Se₃ by over half.", "The gradients are those of the magnetic state, whose order, uneven filling of the orbitals or slight distortion can give a site a gradient or an asymmetry that the structure's symmetry forbids. Where it makes a site's atoms differ, the largest is given. An NQR line leaves out the hyperfine field of that order, which would split it."], "caution": "Some of these results are doubtful; see the notes after them.", "structure": {"cell": {"a": 8.012, "c": 14.827}, "sites": [["Ca", "4c", 0, 0, 0], ["Ca", "16l", 0.1694, 0.6694, 0.1431], ["Ag", "8h", 0.3769, 0.8769, 0], ["Sb", "4a", 0, 0, 0.25]], "relaxed_in": "r²SCAN", "starting_structure": "a calculated one from the Alexandria database"}, "values": {"sites": {"Ca1": {"Vzz_1e21_V_per_m2": 2.49, "asymmetry": 0.0, "isotope": "43Ca", "quadrupole_coupling_size_MHz": 2.46, "highest_NQR_line_MHz": 0.527}, "Ca2": {"Vzz_1e21_V_per_m2": -0.7, "asymmetry": 0.96, "isotope": "43Ca", "quadrupole_coupling_size_MHz": 0.689, "highest_NQR_line_MHz": 0.133}, "Ag": {"Vzz_1e21_V_per_m2": -3.56, "asymmetry": 0.14}, "Sb": {"Vzz_1e21_V_per_m2": 1.75, "asymmetry": 0.0, "Vzz_axis": "along c (towards a neighbouring Ca)", "isotope": "121Sb", "quadrupole_coupling_size_MHz": 23.0, "highest_NQR_line_MHz": 6.91}}}, "ground_state": {"method": "r²SCAN", "program": "dft", "energy_above_hull_meV_per_atom": 35, "magnetic_order": "ferromagnetic"}, "notes_on_the_results": {"notes": ["By Löwdin's projections, Sb's p orbital along the axis of Vzz holds 1.42 electrons, and the two across it 1.44 each on average. These counts move charge from anions to cations, so they compare only between sites with like neighbours, and to about 0.03 electron. In our tests an imbalance of under 0.2 electron followed the gradient poorly.", "At Ca1, Ca2 and Ag, a coarser mesh of k-points may change the gradient by up to a quarter, or by 0.04 × 10²¹ V/m² where it is small.", "Where the asymmetry is near 1, Vzz's sign and axis say little.", "The remaining notes are on the crystal's structure and ground state.", "DFT often gives a metal weak moments that the real one lacks, so this one's may not be real."]}, "run_times": {"this_property": ["r²SCAN single point with electric field gradients, 2 runs (16 atoms, spin-polarised): 69 s (200 k-points) and 1.8 min (432 k-points) on 16 vCPUs (Intel Xeon).", "r²SCAN single point (16 atoms, 200 k-points, spin-polarised): 52 s on 16 vCPUs (AMD EPYC).", "Together these used 61 vCPU-minutes."]}}